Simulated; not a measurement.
{"formula": "HgCdSe2", "space_group": "Cm", "property": "spontaneous polarisation and its reversal", "method": {"name": "r²SCAN+rVV10, with a search for a non-polar structure from which the Berry phase could be followed, at 0 K", "program": "The DFT code, with our own scripts for that search", "known_error": "The error of these figures isn't known, since our tests against measurement counted no such run."}, "notes": ["Of four far references that were found, DFT was given only the one that a learned potential, PET-OMat, chose after relaxing each itself. No value here is the potential's.", "References were sought only in the crystal's primitive cell. An antipolar order that needs a larger cell wasn't tried, and could lie far lower, even below the crystal.", "The search can miss a real ferroelectric, as in our tests it did NaNO₂, which reverses by turning its groups.", "The values leave out spin–orbit coupling.", "The remaining notes are on the crystal's structure and ground state.", "With spin–orbit coupling a gap in r²SCAN+rVV10 is usually too narrow, so it needn't be nearer the real one than the gap without."], "caution": "Some of these results are doubtful; see the notes after them.", "values": {"spontaneous_polarisation_μC_per_cm2": null, "switching_barrier_upper_bound_meV_per_atom": null, "polar_well_depth_upper_bound_meV_per_atom": null, "ideal_switching_field_upper_bound_MV_per_cm": null}, "structure": {"cell": {"a": 14.368, "b": 4.334, "c": 7.486, "beta": 100.07}, "sites": [["Hg", "2a", 0, 0, 0], ["Hg", "2a", 0.2498, 0, 0.747], ["Cd", "2a", 0.5001, 0, 0.4979], ["Cd", "2a", 0.7504, 0, 0.2469], ["Se", "2a", 0.1885, 0, 0.0624], ["Se", "2a", 0.4379, 0, 0.8098], ["Se", "2a", 0.6865, 0, 0.5573], ["Se", "2a", 0.9371, 0, 0.3139]], "relaxed_in": "r²SCAN+rVV10", "starting_structure": "a calculated one from the Alexandria database"}, "ground_state": {"method": "r²SCAN+rVV10", "program": "dft", "energy_above_hull_meV_per_atom": 17, "magnetic_order": "none"}, "notes_on_the_results": {"notes": ["This run failed a check, so its figures are only in these notes, as calculated, and aren't given as values. In r²SCAN+rVV10 the crystal's own gap is only 0.14 eV, under our limit of 0.15 eV, below which a Berry phase may not be converged. The non-polar structure that was found is so distant that, without a firm path to it, it says little of the polar well.", "No polarisation or barrier is given. The reference is a non-polar structure halfway to the reversed crystal, but it has no gap, or nearly none, in r²SCAN+rVV10 (whose gaps are usually too narrow). Each atom is taken straight to a nearby place of its kind in the reversed copy, so routes on which a group turns far, and most on which layers slide, aren't tried.", "Relaxed with its symmetry held, the reference has space group P-1, and came out 56.6 meV per atom above the crystal.", "With its own axes and origin, it has a = 4.08 Å, b = 6.925 Å, c = 7.053 Å, alpha = 108.19°, beta = 91.49° and gamma = 90.87°, with Hg at 1a (0, 0, 0), Hg at 1g (0, 0.5, 0.5), Cd at 1e (0.5, 0.5, 0), Cd at 1f (0.5, 0, 0.5), Se at 2i (0.0326, 0.2604, 0.72) and Se at 2i (0.45, 0.2374, 0.2215).", "The search found only far references, which take a large shear, or a shift of over 1.2 Å for some atom or 0.56 Å as a root mean square. A real crystal may well not switch by so long a route.", "The remaining notes are on the crystal's structure and ground state.", "In r²SCAN+rVV10, a gap as narrow as this crystal's is often half the real one, or less."]}, "run_times": {"this_property": ["The learned potential PET-OMat, screening of polarisation-switching paths (8 atoms, 4 paths): 15 s on 4 vCPUs (Intel Xeon).", "r²SCAN+rVV10 relaxation, 4 runs (8 atoms): from 27 s (84 k-points, 14 steps) to 78 s (480 k-points, 8 steps) on 16 vCPUs (AMD EPYC), summing to 3.0 min.", "Together these used 49 vCPU-minutes."]}}